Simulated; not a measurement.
{"formula": "CaGaTeO5", "space_group": "C2/c", "property": "band gap", "method": {"name": "HSE06, without phonons or spin–orbit coupling, but for the values that name the coupling", "program": "dft", "known_error": "In our tests HSE06 closed several narrow gaps, of up to 0.3 eV, and an optical one of 0.75 eV. A zero can also be false where the real crystal has a lower symmetry."}, "notes": ["The calculation keeps the crystal's symmetry, so it could miss a gap that needs orbitals or charges to order, or atoms to pair."], "caution": "The crystal's structure or ground state is in some doubt; see the notes after the results.", "values": {"band_gap_eV": 0.0, "band_gap_with_spin_orbit_eV": 0.0}, "structure": {"cell": {"a": 6.834, "b": 9.178, "c": 7.538, "beta": 114.71}, "sites": [["Ca", "4e", 0, 0.3336, 0.25], ["Ga", "4e", 0, 0.6843, 0.25], ["Te", "4a", 0, 0, 0], ["O", "4e", 0, 0.0746, 0.25], ["O", "8f", 0.1117, 0.2051, 0.61], ["O", "8f", 0.1857, 0.4485, 0.9227]], "relaxed_in": "r²SCAN", "starting_structure": "a calculated one from the Alexandria database"}, "ground_state": {"method": "r²SCAN", "program": "dft", "energy_above_hull_meV_per_atom": 136, "band_gap_eV": 0.0, "band_gap_with_spin_orbit_eV": 0.0, "magnetic_order": "none"}, "notes_on_the_results": {"notes": ["The valence and conduction bands overlap, by at least 0.64 eV.", "When HSE06 is made self-consistent with spin–orbit coupling, any gap is still under 0.05 eV.", "The remaining notes are on the crystal's structure and ground state.", "By the formula's charges, its Te has a partly filled s shell, so in the real crystal those ions may split into two valences and open a gap. In our tests BaBiO₃, SrBiO₃ and BiO₂ were metals with one Bi site, but had gaps in lower forms with two."]}, "run_times": {"this_property": ["HSE06 single point with band energies (16 atoms, 84 k-points, bands at 5 k-points): 23 s on 16 vCPUs (AMD EPYC).", "HSE06+SOC single point with band energies (16 atoms, 84 k-points, bands at 1 k-point): 2.0 min on 32 vCPUs (AMD EPYC).", "Together these used 69 vCPU-minutes."]}}